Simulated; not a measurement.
{"formula": "AgAu", "space_group": "Pmmn", "property": "band gap", "method": {"name": "HSE06, without phonons or spin–orbit coupling", "program": "dft", "known_error": "In our tests HSE06 closed several narrow gaps, of up to 0.3 eV, and an optical one of 0.75 eV. A zero can also be false where the real crystal has a lower symmetry."}, "structure": {"origin_choice": 2, "cell": {"a": 2.884, "b": 4.806, "c": 5.027}, "sites": [["Ag", "2a", 0.25, 0.25, 0.0866], ["Au", "2b", 0.25, 0.75, 0.4113]], "relaxed_in": "r²SCAN", "starting_structure": "a calculated one from the Alexandria database"}, "values": {"band_gap_eV": 0.0, "band_gap_with_spin_orbit_eV": null}, "ground_state": {"method": "r²SCAN", "program": "dft", "energy_above_hull_meV_per_atom": 26, "band_gap_eV": 0.0, "band_gap_with_spin_orbit_eV": 0.0, "magnetic_order": "none"}, "notes_on_the_results": {"notes": ["HSE06 with spin–orbit coupling wasn't run, since so plain a metal would have no gap with it either.", "The remaining notes are on the crystal's structure and ground state.", "The crystal lies 26 meV per atom above another structure of this formula, one built by analogy with a form of CuAu, in space group P4/mmm."]}, "run_times": {"this_property": ["HSE06 single point with band energies (4 atoms, 250 k-points, bands at 9 k-points): 7 s on 16 vCPUs (AMD EPYC)."]}}